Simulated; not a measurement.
{"subject": "InAs with Ge on 1.56% of the As sites (2.8×10²⁰ cm⁻³)", "series": ["Dopants on 1.56% of the As sites of InAs (2.8×10²⁰ cm⁻³)", "Ge on As in InAs"], "host": {"name": "InAs", "space_group": "F-43m", "conventional_vectors_ang": {"a": [6.082, 0.0, 0.0], "b": [0.0, 6.082, 0.0], "c": [0.0, 0.0, 6.082]}, "about": "Its lattice was relaxed beforehand in our DFT code, with r²SCAN+rVV10.", "conduction_edge_at": "Γ", "valence_edge_at": "Γ"}, "cell": {"about": "One neutral dopant in a periodic cell with the undoped lattice, so the dopants form an ordered array, all of them substitutional, with no pairs, clusters or compensating defects. It doesn't show whether so much can be dissolved, or how much of it would be active in a real sample. In particular, one neutral dopant can't form a negative DX centre by taking another's electron.", "formula": "In64As63Ge", "nearest_dopants_apart_ang": 17.2, "vectors_ang": [[0.0, 12.165, 12.165], [12.165, 0.0, 12.165], [12.165, 12.165, 0.0]]}, "structure": {"method": "r²SCAN in VASP 6.6.1 (our patched build), on a k-mesh of 3×3×3, through Γ, with our own optimiser. PBEsol first relaxed 6 starts with no symmetry in a cell of 64 atoms: the dopant on its site, with its neighbours moved out or in, with a bond broken in either of two ways, and shaken. r²SCAN then relaxed the lowest few there, each with the symmetry that it nearly had, and the best once more with no symmetry and a bond stretched. The lowest, and up to three others that might be lower at this concentration, were then relaxed in this cell. A form with less symmetry is taken only if it's lower by about 0.03 eV. In r²SCAN, a dopant whose valence differs from the replaced atom's began with a moment, and unless one is given lost it, or was lower without it. A hybrid's own relaxation, which wasn't run, might trap a carrier that this leaves free.", "site": "As site, beside 4 In", "point_group": "-43m", "keeps_the_site's_symmetry": true, "dopant's_move_ang": 0.0, "bonds_ang": ["In 2.584", "In 2.584", "In 2.584", "In 2.584"], "the_replaced_atom's_bonds_ang": ["In 2.634", "In 2.634", "In 2.634", "In 2.634"], "atoms_near_the_dopant_ang": ["Ge 0.000 0.000 0.000", "In -1.492 1.492 1.492", "In 1.492 -1.492 1.492", "In -1.492 -1.492 -1.492", "In 1.492 1.492 -1.492"]}, "lattice_strain": {"method": "r²SCAN in VASP 6.6.1 (our patched build): the doped cell's stress, less the undoped cell's and corrected for the plane waves' cutoff and the forces left on its atoms, over the host's stiffness. This is the strain that would free the cell, to first order, averaged over the dopant's orientations. It includes the free carriers' own effect. The bands below are at the undoped lattice, and the gap's further change is the undoped host's under this strain, in r²SCAN.", "known_error": "Against measured lattices, for 17 dopants in Si, Ge, diamond, GaAs, GaSb and two oxides, the median error in the strain over the dopants' density was 0.25 Å³, or 9%, with every sign right, which passed our check. In those oxides, Nb's in SrTiO₃ was 1% too large, and Sn's in In₂O₃ 37% too small. It has no layered host.", "mean_linear_strain_percent": 0.008, "linear_strain_over_the_dopants'_density_ang3": 0.3, "gap's_further_change_eV": -0.001}, "bands": {"method": "Each method is a self-consistent run in VASP 6.6.1 (our patched build) on the structure above, with a Gaussian smearing of 0.08 eV and no spin–orbit coupling. Our own script unfolds its orbitals by projecting them on the host's Bloch states. A doped cell's band edge is where most of the weight of the host's edge state has gone, so the dopant's own states may lie in the gap beyond it. Where the dopant splits degenerate states, an edge or valley is the mean of those that fold onto one k-point of the cell. Changes are from the same cell with no dopant, and an edge's own shift is against the mean potential at the cores of the host's atoms beyond the dopant's neighbours. A share on an atom is that of the weight within all the atoms' spheres. Carriers count as free where over half of their orbital (or 35%, if that gives a whole number of them) lies on the host's few states nearest the edge, or nearly all on its nearest dozen, and the edge itself holds some. Two filled orbitals that share one such state evenly count as one. The plane waves reach 430 eV, with the PAW files As_GW, Ge_d_GW and In_d_GW. The undoped host's Fermi surface for that many carriers comes from fine k-meshes of its primitive cell, in the same method, at 0 K, and gives the rigid bands' values. The unfolded band's shift and slope at 4 pairs of k-points then give the values with the dopant, and those with the same carriers in a uniform background in its place. Those points lie away from the array's Bragg planes, on HSE06's surface for the nearest of 0.5, 1, 2 or 3 carriers in the cell. An ordered array also slows an orbital just by mixing in the host's states that it folds nearby, as a random alloy wouldn't. So the slope is divided by that which the same mixture of up to 14 of the nearest would have in the rigid bands. The Fermi level and the edges keep the array's repulsion between those states, except among nearly level ones, whose mean is taken. The optical mass is ne²/ε₀ωp², with ωp unscreened, so a measured plasma edge lies lower by about √ε∞. It has no enhancement by phonons. None of these functionals has the carriers' dynamical screening, which narrows a real doped crystal's gap, and only the hybrid has part of their exchange. The absorption edge is the lowest vertical transition that the carriers don't block, whether or not it's allowed, with no excitons or band tails. The band that holds no carriers is taken to shift as its edge does. The array folds host states near the valence edge onto each other, and the dopant's self-consistent potential mixes them. The scattering potential is the root-mean-square matrix element between those that first become nearly level, about 0.17 eV from the edge and 0.45 Å⁻¹ apart, times the cell's volume. Where a second band is nearly level at the same wavevector, the mean includes the element with it too, which may be zero by symmetry. In the Born approximation the rate of scattering between them goes as its square. It isn't a mobility, and says nothing of scattering between other states. It's left out where the dopant mixes them strongly with further levels.", "known_error": "The masses missed our check against measured plasma energies: for 10 pairs of host and dopant, HSE06's median error was 32%, and the meta-GGAs' 19 to 34%. In HSE06, Mo in In₂O₃ got no mass, and counts as a miss. P in Ge was within 1%, Sn in In₂O₃ about 10% too light, C in GaAs 45% too heavy, and Nb in SrTiO₃ 65% too light. Two labs' masses for Al in ZnO themselves differ by a factor of 1.8. The rise of the absorption edge, or of the Fermi level over the valence edge, missed our check: for 10 donors in oxides and GaN, HSE06's was always above the measured one, by a median of 0.24 eV, or 82%, and the meta-GGAs' by 0.23 to 0.29 eV. It had the right order in 39 of the 41 pairs of one lab's samples that differ by over 0.05 eV. The gap's narrowing by carriers missed our check: for Si in β-Ga₂O₃ and Zn in GaAs, HSE06 gave only about 12% of that inferred from measurements, and the meta-GGAs about 5%. In our tests on F in ZnO and Al in Si, a cutoff of 620 eV with finer grids moved the meta-GGAs' change of gap, Fermi level and mass by at most 1%. For Al in 54 atoms of Si, a finer k-mesh moved HSE06's by 3%, 1% and under 1%. The array's shape matters. For 147 dopants in two shapes of cell, scaled to one concentration, r²SCAN's change of gap differed by a median of 0.012 eV (28% of it), and for one in ten by over 0.04 eV, or more than its own size. Between two shapes of cell, for 120 donors and acceptors in r²SCAN, the dopant's effect on the Fermi level differed by a median of 0.006 eV (2% of its depth), and for one in ten by over 0.04 eV (9%). Its effect on the mass differed by under 4% of the mass for nine in ten. ", "r²SCAN, a meta-GGA": {"k_mesh": "3×3×3, through Γ", "spin": "It was run without spin.", "outcome": "Each dopant gives 1 free hole to the host's valence band, or 2.8×10²⁰ cm⁻³.", "gap_change_eV": -0.035, "conduction_edge": {"shift_eV": 0.039, "weight_kept_percent": 99, "on_the_dopant_percent": 0.7}, "valence_edge": {"shift_eV": 0.074, "weight_kept_percent": 91, "on_the_dopant_percent": 5.2, "split_between": [{"shift_eV": -0.333, "weight_percent": 9}, {"shift_eV": 0.074, "weight_percent": 91}]}, "free_holes": {"with_the_dopant": {"fermi_level_below_the_valence_edge_eV": 0.11, "fermi_level_below_the_conduction_edge_eV": 0.209, "absorption_edge's_rise_eV": 0.185, "optical_mass_in_electron_masses": 0.479, "unscreened_plasma_energy_eV": 0.894}, "undoped_in_a_uniform_background": {"gap_change_eV": 0.005, "fermi_level_below_the_valence_edge_eV": 0.115, "absorption_edge's_rise_eV": 0.23, "optical_mass_in_electron_masses": 0.457, "unscreened_plasma_energy_eV": 0.916}, "undoped_with_rigid_bands": {"fermi_level_below_the_valence_edge_eV": 0.115, "absorption_edge's_rise_eV": 0.225, "optical_mass_in_electron_masses": 0.455, "unscreened_plasma_energy_eV": 0.917, "states_at_the_fermi_level_per_eV_cm3": 3.7e+21}, "rigid_bands'_change_with_spin_orbit_coupling": {"fermi_level's_depth_eV": 0.083, "optical_mass_percent": 22}}, "band_at_the_fermi_surface": {"slope_over_the_undoped_band's": 0.95, "at_each_pair_of_k_points": [0.95, 0.95, 0.95, 0.95], "with_only_the_seven_nearest_put_down_to_the_array": 0.93, "with_the_array's_own_slowing": 0.87, "weight_kept_percent": 85, "on_the_dopant_percent": 6.0, "mostly_in_its_shell": "p", "on_the_replaced_atom_when_undoped_percent": 1.2}, "scattering_potential_for_holes_eV_ang3": 79.0}, "TASK, a meta-GGA made for band gaps": {"k_mesh": "3×3×3, through Γ", "spin": "It was run without spin.", "outcome": "Each dopant gives 1 free hole to the host's valence band, or 2.8×10²⁰ cm⁻³.", "gap_change_eV": -0.042, "conduction_edge": {"shift_eV": 0.04, "weight_kept_percent": 99, "on_the_dopant_percent": 0.7}, "valence_edge": {"shift_eV": 0.082, "weight_kept_percent": 90, "on_the_dopant_percent": 5.7, "split_between": [{"shift_eV": -0.343, "weight_percent": 10}, {"shift_eV": 0.082, "weight_percent": 90}]}, "free_holes": {"with_the_dopant": {"fermi_level_below_the_valence_edge_eV": 0.112, "fermi_level_below_the_conduction_edge_eV": 0.744, "absorption_edge's_rise_eV": 0.175, "optical_mass_in_electron_masses": 0.467, "unscreened_plasma_energy_eV": 0.905}, "undoped_in_a_uniform_background": {"gap_change_eV": 0.006, "fermi_level_below_the_valence_edge_eV": 0.119, "absorption_edge's_rise_eV": 0.229, "optical_mass_in_electron_masses": 0.441, "unscreened_plasma_energy_eV": 0.932}, "undoped_with_rigid_bands": {"fermi_level_below_the_valence_edge_eV": 0.119, "absorption_edge's_rise_eV": 0.224, "optical_mass_in_electron_masses": 0.44, "unscreened_plasma_energy_eV": 0.933, "states_at_the_fermi_level_per_eV_cm3": 3.6e+21}}, "band_at_the_fermi_surface": {"slope_over_the_undoped_band's": 0.94, "at_each_pair_of_k_points": [0.94, 0.94, 0.94, 0.94], "with_only_the_seven_nearest_put_down_to_the_array": 0.92, "with_the_array's_own_slowing": 0.85, "weight_kept_percent": 84, "on_the_dopant_percent": 6.7, "mostly_in_its_shell": "p", "on_the_replaced_atom_when_undoped_percent": 1.2}}, "LAK, a meta-GGA made for gaps and bonding": {"k_mesh": "3×3×3, through Γ", "spin": "It was run without spin.", "outcome": "Each dopant gives 1 free hole to the host's valence band, or 2.8×10²⁰ cm⁻³.", "gap_change_eV": -0.047, "conduction_edge": {"shift_eV": 0.037, "weight_kept_percent": 99, "on_the_dopant_percent": 0.7}, "valence_edge": {"shift_eV": 0.084, "weight_kept_percent": 88, "on_the_dopant_percent": 6.1, "split_between": [{"shift_eV": -0.304, "weight_percent": 11}, {"shift_eV": 0.084, "weight_percent": 88}]}, "free_holes": {"with_the_dopant": {"fermi_level_below_the_valence_edge_eV": 0.104, "fermi_level_below_the_conduction_edge_eV": 0.651, "absorption_edge's_rise_eV": 0.156, "optical_mass_in_electron_masses": 0.505, "unscreened_plasma_energy_eV": 0.871}, "undoped_in_a_uniform_background": {"gap_change_eV": 0.002, "fermi_level_below_the_valence_edge_eV": 0.111, "absorption_edge's_rise_eV": 0.213, "optical_mass_in_electron_masses": 0.471, "unscreened_plasma_energy_eV": 0.902}, "undoped_with_rigid_bands": {"fermi_level_below_the_valence_edge_eV": 0.111, "absorption_edge's_rise_eV": 0.211, "optical_mass_in_electron_masses": 0.47, "unscreened_plasma_energy_eV": 0.902, "states_at_the_fermi_level_per_eV_cm3": 3.8e+21}}, "band_at_the_fermi_surface": {"slope_over_the_undoped_band's": 0.93, "at_each_pair_of_k_points": [0.93, 0.93, 0.93, 0.93], "with_only_the_seven_nearest_put_down_to_the_array": 0.91, "with_the_array's_own_slowing": 0.83, "weight_kept_percent": 81, "on_the_dopant_percent": 7.2, "mostly_in_its_shell": "p", "on_the_replaced_atom_when_undoped_percent": 1.1}}, "no_result": {"HSE06": "It wasn't run in this cell."}}, "run_times": ["PBEsol relaxation of a doped cell in VASP, 6 runs (64 atoms): 142 to 288 s each on 16 vCPUs (AMD EPYC, Intel Xeon).", "r²SCAN relaxation of a doped cell in VASP, 4 runs (64 to 128 atoms): 1,348 to 5,848 s each on 32 vCPUs (AMD EPYC).", "r²SCAN bands of the doped cell in VASP (128 atoms): 4,420 s on 32 vCPUs (Intel Xeon).", "r²SCAN bands of the undoped cell in VASP (128 atoms): 3,815 s on 32 vCPUs (AMD EPYC).", "r²SCAN bands of the undoped cell with carriers in a uniform background in VASP (128 atoms): 4,990 s on 32 vCPUs (AMD EPYC).", "TASK bands of the doped cell in VASP (128 atoms): 6,787 s on 32 vCPUs (AMD EPYC).", "TASK bands of the undoped cell in VASP (128 atoms): 5,457 s on 32 vCPUs (AMD EPYC).", "TASK bands of the undoped cell with carriers in a uniform background in VASP (128 atoms): 5,617 s on 32 vCPUs (AMD EPYC).", "LAK bands of the doped cell in VASP (128 atoms): 6,085 s on 32 vCPUs (AMD EPYC).", "LAK bands of the undoped cell in VASP (128 atoms): 8,144 s on 32 vCPUs (AMD EPYC).", "LAK bands of the undoped cell with carriers in a uniform background in VASP (128 atoms): 6,348 s on 32 vCPUs (AMD EPYC).", "r²SCAN stress of the doped cell in VASP (128 atoms): 10,147 s on 32 vCPUs (Intel Xeon).", "r²SCAN stress of the undoped cell in VASP (128 atoms): 8,102 s on 32 vCPUs (AMD EPYC)."]}